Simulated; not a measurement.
{"formula": "Li2Sn(OH)6", "space_group": "P2_1/c", "property": "orbital make-up of the electronic states", "method": {"name": "r²SCAN, with Löwdin's projections of the states", "program": "our DFT code", "known_error": "In our tests on 61 crystals, our DFT code and VASP agreed within 0.05 eV on a centre and 1 point on a share nine times in ten, but another choice of orbitals often changes a share by 10 to 60% of itself, and typically moves a centre by 0.1 eV, or by 0.3 for an early metal's d and 0.7 for a metal's p."}, "notes": ["Our DFT code projects the states on free atoms' orbitals, made orthogonal by Löwdin's method, and our own script averages over energy, so counts and shares are approximate.", "A shell's centre is the mean energy of the middle 80% of its filled states, over all its element's atoms, and its marks are the means around their 10% and 90% points. Its count includes its share of the bonds, so a formally empty shell has one too.", "What a shell has below the lowest energy that is counted, as in the 2s bands of N, O and F, is left out, so its count can be short.", "Energies are from the valence-band top, and states are counted down to −12 eV, or −17 for Sn 5s. A shell may have gaps between its marks, so its centre is a mean and needn't be a level. Weight in a distant band can pull a mark far out, and the centre too.", "The shares of the highest filled and the lowest empty state are means over any states that are degenerate with them. Those within 0.3 eV can differ, since a flatter band nearby can outweigh that state.", "These states are calculated without spin–orbit coupling, which would split Sn 5p.", "The remaining notes are on the crystal's structure and ground state.", "The gap in r²SCAN is typically 20 to 30% too narrow, by our tests."], "caution": "Some of these results are doubtful; see the notes after them.", "values": {"filled_shells": {"Sn 5s": {"electrons_per_atom": 0.7, "centre_eV": -6.43, "lower_mark_eV": -6.9, "upper_mark_eV": -3.1}, "Sn 5p": {"electrons_per_atom": 1.0, "centre_eV": -3.83, "lower_mark_eV": -5.6, "upper_mark_eV": -1.8}, "O 2p": {"electrons_per_atom": 5.1, "centre_eV": -2.1, "lower_mark_eV": -5.5, "upper_mark_eV": -0.4}, "H 1s": {"electrons_per_atom": 0.3, "centre_eV": -4.99, "lower_mark_eV": -6.2, "upper_mark_eV": -3.0}}, "shares_within_0.3_eV_of_the_valence_band_top_percent": {"O 2p": 98, "the rest": 1}, "shares_within_0.3_eV_of_the_conduction_band_bottom_percent": {"Sn 5s": 19, "O 2p": 13, "H 1s": 12, "the rest": 55}, "shares_of_the_highest_filled_state_percent": {"O 2p": 99, "the rest": 1}, "shares_of_the_lowest_empty_state_percent": {"Sn 5s": 18, "H 1s": 12, "O 2p": 11, "the rest": 59}}, "structure": {"cell": {"a": 5.147, "b": 5.412, "c": 9.969, "beta": 113.88}, "sites": [["Li", "4e", 0.4434, 0.2438, 0.8447], ["Sn", "2a", 0, 0, 0], ["O", "4e", 0.0884, 0.2409, 0.8649], ["O", "4e", 0.2393, 0.7288, 0.9532], ["O", "4e", 0.387, 0.0911, 0.1645], ["H", "4e", 0.0565, 0.7425, 0.7349], ["H", "4e", 0.1575, 0.5627, 0.9314], ["H", "4e", 0.5003, 0.18, 0.1213]], "relaxed_in": "r²SCAN", "starting_structure": "a measured one from the Crystallography Open Database"}, "ground_state": {"method": "r²SCAN", "program": "our DFT code", "energy_above_hull_meV_per_atom": 0, "magnetic_order": "none"}, "notes_on_the_results": {"notes": ["The rest of the states lies in shells that aren't named, such as most elements' outer s, or in no orbital, as between the atoms. At the conduction-band bottom it is so large that the named shells are a poor description. Most metals' empty p shells aren't projected on, so their neighbours' counts and shares take in part of that weight."]}, "run_times": {"this_property": ["Our DFT code, r²SCAN single point with density of states (30 atoms, 75 k-points, 660-point k-mesh for the density of states): 23 s on 16 vCPUs (AMD EPYC)."]}}